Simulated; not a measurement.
{"formula": "TlMnSbCl6", "space_group": "P312", "property": "Mössbauer parameters", "of": {"nucleus": "121Sb"}, "method": {"name": "r²SCAN+rVV10", "program": "dft", "known_error": "In our tests its isomer shifts missed 16 measured ones by 0.5 mm/s on average, and its quadrupole couplings missed 83 measured ones of various elements, three of them Sb's, by 10% in the median."}, "notes": ["The parameters are for atoms at rest. Velocities are for the γ ray of 37.13 keV. They are calculated without the U, on the structure and in the magnetic order that r²SCAN+U+rVV10 gave. The coupling is eQVzz, for the ground level's tabulated quadrupole moment Q of −543 mb (Stone, IAEA, INDC(NDS)-0833, 2021).", "The hyperfine field rests on the calculated magnetic order, leaves out its orbital and dipolar parts, and isn't given as a value. At Sb in Pd₂MnSb it was 15% too large (Phys. Rev. C 13, OSTI 7362589).", "The isomer shift is against InSb, from the density at the nucleus by a straight line that is fitted to the measured shifts of 16 sites. In our tests that line put InSb itself at +0.47 mm/s, and not at zero. How well it ranks similar crystals hasn't been tested.", "Spin–orbit coupling is left out, which can move the gradients at and beside Tl and Sb. In our tests it moved some heavy elements' by next to nothing, and Bi's in Bi₂Se₃ by over half.", "The gradients are those of the magnetic state, whose order, uneven filling of the orbitals or slight distortion can give a site a gradient or an asymmetry that the structure's symmetry forbids.", "The remaining notes are on the crystal's structure and ground state.", "In our tests on five chlorides and bromides, the gap in r²SCAN with a U was up to 1.5 eV too narrow.", "With spin–orbit coupling a gap in r²SCAN+U+rVV10 is usually too narrow, so it needn't be nearer the real one than the gap without.", "r²SCAN+U+rVV10 can choose the wrong magnetic order, or give one to a crystal that really has none."], "values": {"sites": {"Sb": {"isomer_shift_mm_per_s": -10.79, "quadrupole_coupling_mm_per_s": -0.21, "Vzz_1e21_V_per_m2": 0.47, "asymmetry": 0.03, "Vzz_axis": "along c", "contact_hyperfine_field_T": null}}}, "structure": {"cell": {"a": 6.774, "c": 6.724}, "sites": [["Tl", "1a", 0, 0, 0], ["Mn", "1d", "1/3", "2/3", 0.5], ["Sb", "1f", "2/3", "1/3", 0.5], ["Cl", "6l", 0.0131, 0.3805, 0.7218]], "relaxed_in": "r²SCAN+U+rVV10 (U = 1.7 eV on Mn)", "starting_structure": "a calculated one from the Alexandria database"}, "ground_state": {"method": "r²SCAN+U+rVV10", "program": "dft", "energy_above_hull_meV_per_atom": 52, "magnetic_order": "antiferromagnetic"}, "notes_on_the_results": {"notes": ["At Sb the calculation gives a contact hyperfine field of size 2.0 T.", "By Löwdin's projections, Sb's valence shell holds 1.97 s and 1.92 p electrons, of which the p orbital along the axis of Vzz holds 0.63 electrons, and the two across it 0.64 each on average. These counts move charge from anions to cations, so they compare only between sites with like neighbours, and to about 0.03 electron. In our tests an imbalance of under 0.2 electron followed the gradient poorly. In a few test crystals an s electron was worth about −19 mm/s of shift, and a p electron +1."]}, "run_times": {"this_property": ["r²SCAN+rVV10 single point, 2 runs (18 atoms, spin-polarised): 12 s (24 k-points) and 17 s (90 k-points) on 16 vCPUs.", "r²SCAN+rVV10 single point with electric field gradients (18 atoms, 90 k-points, spin-polarised): 65 s on 16 vCPUs (Intel Xeon).", "r²SCAN+rVV10 single point (18 atoms, 90 k-points, spin-polarised): 79 s on 16 vCPUs (AMD EPYC).", "Together these used 46 vCPU-minutes."]}}